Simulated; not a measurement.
{"step": "MoBr4* → MoBr3* + Br*", "covered_by": "CH3*, 8 in the cell, or 6.5 a nm²", "face": "tetragonal MoSi₂(112)", "about": "Part of a network of reactions for the thermal atomic layer deposition of MoSi2 on itself. The slab was cut from the crystal at rev-vdW-DF2's lattice (a = 3.215, c = 7.867 Å), and is 8.3 Å thick, with its lowest 57% of atoms held and Si outermost. In rev-vdW-DF2 it had the lowest surface energy of 19 endings of 9 low-index faces that aren't polar, each in its smallest cell, at chemical potentials midway between those of the film's equilibria with its two neighbouring solids. In rev-vdW-DF2's tests of this slab with Cl, CO and an adatom, a finer k-mesh than the energies' moved an energy of adsorption by up to 0.02 eV (1.8%), a wider cell (where the site was the same) by 0.03 eV (2.3%), and more held layers by 0.09 eV (7.4%), where the percentages are of those energies' mean size. Its outer atoms shift off their symmetric places, in patterns that lie within 0.02 eV a cell of one another. The film is taken to be this form of the crystal, though it may grow in another, or be amorphous.", "method": "Plane-wave PAW DFT in our DFT code. rev-vdW-DF2 made the structures and vibrations, from starts that learned potentials proposed, and r²SCAN+rVV10, optB88-vdW and RPBE are single points on those structures. optB88-vdW is close kin to rev-vdW-DF2, so their agreement shows little. RPBE has no dispersion, so it binds large fragments too weakly, to the slab and to each other. A star marks what is adsorbed. Energies are electronic, with no zero-point energy unless they say so. PET-MAD ran with D3 dispersion. The slab is Mo24Si60, with its lowest 48 atoms held, in a cell of 1.24 nm² by 25 Å, with a dipole correction. Its k-mesh is 2×2 shifted for structures and 3×3 for energies, which are extrapolated from a Gaussian smearing of 0.2 eV. Each energy had a search for lower electronic states. rev-vdW-DF2's also tested for a magnet, and the other methods have spin only where it found one. In a bond or a structure the slab's atoms are marked (s) and the layer's (l), and z is from the slab's highest atom under the layer alone. Atoms count as bonded within 1.22 times the sum of their covalent radii plus 0.1 Å, and hollows of different stacking aren't told apart. Wavenumbers are with the slab held still, so by the reduced mass the stretch of a bond to one of its atoms is too low, by up to about half where that atom is much the lighter. The layer is held still too, so the stretch of a heavy atom's bond to one of its light atoms can be several times too low. The layer's copies are spectators, and whatever the equation names is added to them. Every structure has that same count, which stay whole on the slab but are arranged anew, and its energy is taken against the layer alone, as its own search arranged it, which needn't be the lowest way. What is added can squeeze the spectators into the rest of a small cell, which can cost more than on a wide face at this coverage. Only a metal atom that is added, bare or in a complex, may bond to spectators, and not if one of its ligands is their like. Any other bond to one counts as another species, and so as another step. Whether such a layer would form, or last at a process's temperature, isn't tested here. Each reactant and product is at its lowest found, in a cell of its own with the whole layer. But MoBr4* was sought by landing the free molecule, so a lower form may lie behind a barrier. A path may pass through such a form, and the values still count from the given one.", "the_layer_alone_in_rev-vdW-DF2": {"copies_by_their_bonds": {"C to 1 Si": 7, "C to 1 Mo and 1 Si; H to 1 Mo": 1}, "it_rebuilds_the_face": "It moves atoms of the slab by up to about 1.2 Å."}, "search": "The learned potential PET-MAD began 18 scans and 40 guesses with the bonds half made, tried tops in 64 further arrangements of the spectators, and refined the lowest. DFT tried 1 of its lowest paths, and a lower one may exist. Moves between sites, of the spectators too, are taken to be faster than the step.", "known_errors": ["Against 15 barriers of small molecules on Ru, Rh, Ir and NiAl, derived from measurements (three are those of functionals that match molecular beams, one of them RPBE), the mean absolute error was 0.41 eV (46% of the mean size) in rev-vdW-DF2, 0.50 (55%) in r²SCAN+rVV10, 0.35 (39%) in optB88-vdW and 0.16 (18%) in RPBE. On average rev-vdW-DF2 put the 7 from the gas 0.56 eV (77%) too low, the 5 splittings on the surface 0.29 eV (31%) too low and the 3 recombinations 0.28 eV (22%) too high. In rev-vdW-DF2, 29 differences between them of over 0.2 eV (0.87 on average) were 58% off, and 86% had the right sign. So rev-vdW-DF2 missed our pass mark (0.2 eV and 25%, with differences under 50% off and 85% right in sign). RPBE met it. Trends between faces are barely tested. No measured case had a halogen, a precursor or a large ligand, or was on Mo or a silicide.", "In all 26 whole reactions that were checked against tabulated enthalpies (of metal halides, carbonyls and RuO₄), all four methods put the way from the gaseous precursor to the film too far uphill, by a mean 1.6 to 1.9 eV a molecule (47% to 57% of the mean size). Their spread doesn't show this error, and how it's shared among the steps is unknown.", "That check is of clean faces. Among spectators only two values were checked, water's binding among O on Ru and CO's barrier to burning among O on Rh (with 0.44 of a layer, against the measured 0.5), and the mean absolute error was 0.18 eV (20% of the mean size) in rev-vdW-DF2, 0.33 (37%) in r²SCAN+rVV10, 0.18 (21%) in optB88-vdW and 0.27 (30%) in RPBE. These are too few for a pass.", "A lower arrangement may exist. A fragment that is no step's reactant has seldom had such a start.", "Of 161 random states and tops on covered faces, a search twice as long from another seed found one lower by over 0.1 eV for 29 (18%), by 1.12 eV at most, and only a higher one for 25. It found one for 1 of the 2 that had none.", "In 14 random cases with no spin in the narrower cells, VASP's r²SCAN+rVV10 gave the saddles' heights over their two ends within 0.008 eV of this program's on average (1.0% of their mean size), and 0.04 eV at worst."], "outcome": "The top is a saddle that was converged on DFT's forces, with a negative curvature along its mode. DFT relaxations from its two sides gave the structures before and after it. Those could stop at 0.05 eV/Å, so either may be a shelf and no true minimum.", "top_above_the_reactants_eV": {"covered": {"rev-vdW-DF2": 0.72, "r²SCAN+rVV10": 0.94, "optB88-vdW": 0.98, "RPBE": 3.13, "range": "2.41 eV, 167% of their mean size (0.26 eV without RPBE)"}, "clean": {"rev-vdW-DF2": 0.05, "r²SCAN+rVV10": 0.04, "optB88-vdW": 0.04, "RPBE": -0.04}}, "top_above_the_free_molecule_eV": {"covered": {"rev-vdW-DF2": 0.61, "r²SCAN+rVV10": 0.82, "optB88-vdW": 0.64, "RPBE": 3.84, "range": "3.23 eV, 219% of their mean size (0.21 eV without RPBE)", "signs": "agree"}, "clean": {"rev-vdW-DF2": -2.93, "r²SCAN+rVV10": -2.98, "optB88-vdW": -2.93, "RPBE": -1.41}}, "rise_of_the_top_from_the_clean_face_eV": {"rev-vdW-DF2": 3.54, "r²SCAN+rVV10": 3.8, "optB88-vdW": 3.56, "RPBE": 5.24, "range": "1.70 eV, 42% of their mean size (0.26 eV without RPBE)", "signs": "agree"}, "entrance": {"about": "A rough estimate of what it costs to get through the layer. PET-MAD pressed the molecule through the layer onto the slab and lifted it off in several ways, and DFT relaxed only the highest point of the lowest one or two, with the height of its centre held and springs that keep its bonds from stretching far, which can raise it. A point whose layer then moved by over 0.8 Å is passed over, so the easiest way in may be lower. It lay 2.8 Å from the slab. That is no saddle, it includes any rearranging of the layer, and the factor has no entropy. In rev-vdW-DF2 it takes 0.8 eV/Å to hold it there, so it's on a steep slope, and the top lies elsewhere. The layer moved by up to 0.4 Å in that relaxation, so a point further in may lie higher.", "above_the_free_molecule_eV": {"rev-vdW-DF2": 0.45, "r²SCAN+rVV10": 0.25, "optB88-vdW": 0.33, "RPBE": 2.19, "range": "1.94 eV, 241% of their mean size (0.20 eV without RPBE)", "signs": "agree"}, "°C": [200, 300, 400], "log10_Boltzmann_factor": {"rev-vdW-DF2": [-4.8, -3.9, -3.4], "r²SCAN+rVV10": [-2.6, -2.2, -1.9], "optB88-vdW": [-3.5, -2.9, -2.4], "RPBE": [-23.4, -19.3, -16.4], "range": [20.8, 17.1, 14.5], "range_without_RPBE": [2.2, 1.7, 1.5]}}, "rates": {"about": "By transition-state theory, at kT/h over the highest in free energy of the top and the two sides, with no tunnelling, diffusion or count of equivalent paths. Where two fragments meet, a constant is per site, and is to be multiplied by both coverages. The adsorbate's atoms vibrate harmonically on a rigid slab, with imaginary modes and those under 50 cm⁻¹ raised to that, which understates the entropy of what is loosely bound. They leave out the layer's own vibrations and the entropy of its arrangements. The products apart have no energy here, so no rise to them is counted.", "°C": [200, 300, 400], "forward": {"rev-vdW-DF2_zero_point_change_to_the_top_eV": 0.01, "rev-vdW-DF2_prefactor_over_the_top_at_300_°C_per_s": "1.0e+10", "log10_rate_constant_per_s": {"rev-vdW-DF2": [2.2, 3.6, 4.5], "r²SCAN+rVV10": [-0.1, 1.6, 2.9], "optB88-vdW": [-0.6, 1.3, 2.6], "RPBE": [-23.4, -17.6, -13.5], "range": [25.6, 21.2, 18.0], "range_without_RPBE": [2.8, 2.3, 1.9]}}, "from_the_gas": {"about": "Of an ideal gas that is trapped at every collision, and then either leaves or takes this step, on 15 sites a nm². It assumes a free way to where the path begins, which may be a ready hole in the layer, so the real chance may be orders of magnitude lower, as by the entrance's factor.", "collisions_per_site_and_s_at_10_Pa": [4000.0, 3600.0, 3300.0], "log10_chance_per_collision_if_the_way_in_is_free": {"rev-vdW-DF2": [-14.1, -12.8, -11.8], "r²SCAN+rVV10": [-16.4, -14.7, -13.4], "optB88-vdW": [-14.4, -13.0, -12.0], "RPBE": [-48.5, -41.2, -36.0], "range": [34.4, 28.4, 24.2], "range_without_RPBE": [2.3, 1.9, 1.6]}}}, "in_rev-vdW-DF2": {"apart": {"MoBr4*": "it lies clear of the slab"}, "along_the_path": {"before": {"eV_against_the_top_on_the_structures_mesh": -0.05, "parting_Mo1–Br2_Å": 2.76, "bonded": "Mo to 1 Mo and 4 Si; Br to 1 Si (×2); Br to 1 Mo and 1 Si"}, "top": {"eV_against_the_top_on_the_structures_mesh": 0.0, "parting_Mo1–Br2_Å": 3.13, "bonded": "Mo to 1 Mo and 4 Si; Br to 1 Si (×2); Br to 1 Mo and 1 Si"}, "after": {"eV_against_the_top_on_the_structures_mesh": -0.2, "parting_Mo1–Br2_Å": 3.86, "bonded": "Mo to 2 Mo and 4 Si; Br to 1 Si (×2); Br to 1 Mo"}}, "at_the_top": {"bonds_to_the_slab_Å": {"Mo1–Si(s)": [2.48, 2.58, 2.65, 2.74], "Mo1–Mo(s)": [2.85], "Br2–Si(s)": [2.36], "Br3–Mo(s)": [2.65], "Br3–Si(s)": [2.77], "Br4–Si(s)": [2.54]}, "own_bonds_Å": {"Mo1–Br2": 3.13, "Mo1–Br3": 2.62, "Mo1–Br4": 2.83, "Mo1–Br5": 2.56}, "bader_charge_e": -1.21, "bader_charges_e": {"Mo1": 0.72, "Br2": -0.54, "Br3": -0.41, "Br4": -0.49, "Br5": -0.49}, "work_function_eV": {"the_layer_alone": 4.03, "with_it": 4.99}, "wavenumbers_cm-1": "35i 62 67 79 89 97 110 123 124 139 156 164 172 199 240", "to_the_nearest_spectators_Å": ["Br3–H(l) 2.46", "Br4–H(l) 2.59", "Br5–H(l) 2.59"], "structure_Å": "Mo1 0.00 0.00 0.57; Br2 -2.67 0.79 2.00; Br3 2.01 -1.61 1.06; Br4 -1.16 -2.25 1.85; Br5 0.63 0.69 2.95; Si(s) 0.31 -0.43 -2.03; Mo(s) -0.48 2.00 -1.40; Si(s) -1.32 -2.05 -0.68; Si(s) 1.89 1.19 -0.72; Si(s) -2.28 0.43 -0.31; Mo(s) 2.79 -1.18 -1.44; Si(s) 1.82 -3.59 -0.87; H(l) 3.96 -2.79 1.97; H(l) -3.72 -2.61 1.78; H(l) 0.40 3.11 2.08"}}, "notes": ["MoBr4* is bound differently on the clean face (Mo to 1 Mo and 2 Si; Br to 1 Si (×4)), so the two faces' values are of unlike states.", "Where a top lies below the reactants or the products, the barrier is only the rise to the higher of those.", "In RPBE the reactant lies above the free molecule at this structure, so barriers and rates from that state mean little there."], "doubts": ["Some of these results are doubtful; see the notes after them."], "notes_on_the_results": {"doubts": ["MoBr4*, with the layer, moves an atom of the slab by about 0.85 Å, so it doesn't simply lie on the face as that was cut.", "In rev-vdW-DF2 2 of 6 starts of MoBr4* didn't stay as they were. The lowest of those moved an atom of the surface by 2.4 Å, 0.33 eV below the given state, which may be short-lived.", "On PET-MAD 24 of 112 starts of MoBr4* on the clean face broke up, so it may split as it lands. Its state is only the lowest that stayed whole.", "The top, with the layer, moves an atom of the slab by about 1.1 Å, so it doesn't simply lie on the face as that was cut."]}, "run_times": ["a search for a fragment's layers with the learned potential PET-MAD (156 atoms): 6,639 s on 16 vCPUs (AMD EPYC).", "anneals by molecular dynamics, and relaxations with a learned potential, and not DFT (116 atoms): 93 s on one shared H100.", "relaxations with a learned potential, and not DFT (116 atoms): 1 s on one shared H100.", "rev-vdW-DF2 relaxation of a slab in our DFT code, 5 runs (116 atoms): 142 to 281 s each on 16 vCPUs (AMD EPYC, Intel Xeon).", "rev-vdW-DF2 single point on a slab in our DFT code, with a search for lower electronic states, 3 runs (116 to 121 atoms): 53 to 653 s each on 16 vCPUs (AMD EPYC, Intel Xeon).", "a search for a fragment's poses with the learned potential PET-MAD (89 atoms): 1,270 s on 16 vCPUs (AMD EPYC).", "a search for a step's saddles with the learned potential PET-MAD, 2 runs (89 to 121 atoms): 709 to 2,134 s each on 16 vCPUs (AMD EPYC).", "a search for a fragment's poses among spectators with the learned potential PET-MAD (121 atoms): 2,987 s on 16 vCPUs (AMD EPYC).", "rev-vdW-DF2 search for a saddle and its ends in our DFT code, with the learned potential PET-MAD choosing the steps (121 atoms): 337 s on 16 vCPUs (AMD EPYC).", "r²SCAN+rVV10 single point on a slab in our DFT code, with a search for lower electronic states, 2 runs (116 to 121 atoms): 146 to 186 s each on 16 vCPUs (AMD EPYC, Intel Xeon).", "optB88-vdW single point on a slab in our DFT code, with a search for lower electronic states, 2 runs (116 to 121 atoms): 45 to 69 s each on 16 vCPUs (AMD EPYC).", "RPBE single point on a slab in our DFT code, with a search for lower electronic states, 2 runs (116 to 121 atoms): 39 s each on 16 vCPUs (AMD EPYC).", "rev-vdW-DF2 force constants of an adsorbate by finite differences in our DFT code (121 atoms): 1,179 s on 16 vCPUs (Intel Xeon)."]}